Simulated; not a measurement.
{"formula": "OsSe2", "space_group": "Pa-3", "property": "electron–phonon coupling and superconductivity", "method": {"name": "An attempt at harmonic phonons and their coupling to the electrons by linear response in r²SCAN, without spin–orbit coupling, and then at the isotropic Eliashberg equations, with an assumed μ* of 0.13, the conventional value (arXiv:cond-mat/9604124), which we take at the phonons' root mean square energy", "program": "dft"}, "notes": ["The DFT code relaxed the crystal again in r²SCAN, where its volume is the same. Linear response gave its harmonic phonons and their coupling to the electrons, on a mesh that stands for a supercell 12 Å wide. The electrons' smearing of 0.4 eV, with which the phonons were calculated, can hide a weak charge-density wave. For the sums over the Fermi surface, the phonons and their coupling were interpolated onto a much denser mesh.", "Spin–orbit coupling is left out, which may matter with Os."], "caution": "Some of these results are doubtful; see the notes after them.", "values": {"electron_phonon_coupling_lambda": null, "superconducting_temperature_K": null}, "structure": {"cell": {"a": 5.976}, "sites": [["Os", "4a", 0, 0, 0], ["Se", "8c", 0.3784, 0.3784, 0.3784]], "relaxed_in": "r²SCAN", "starting_structure": "a measured one from the Crystallography Open Database"}, "ground_state": {"method": "r²SCAN", "program": "dft", "energy_above_hull_meV_per_atom": 0, "magnetic_order": "none"}, "notes_on_the_results": {"notes": ["No value is given. It is a semimetal or a poor metal, with a plasma energy of 0.2 eV in r²SCAN, whose few carriers depend too much on the functional and the mesh.", "The run's numbers follow all the same. They may be far off.", "Coupling: λ = 0.02, with 0.01 states per eV per atom at r²SCAN's Fermi level. The phonons that couple have a logarithmic mean of 23.5 meV and a root mean square of 26.5 meV, so λ⟨ω²⟩ = 14 meV². That product goes inversely as the mass of the atoms that move, so it weighs light atoms most, and compares the strength of scattering only between crystals of like masses. The highest phonon is 34.3 meV.", "Phonons under 28.4 meV give half of λ. By wavevector, under 1% of the zone gives half. The three lowest of the 36 branches give 12%. By the atoms that move, Os gives 0.01 and Se gives 0.02.", "Transition: the isotropic Eliashberg equations give none down to 0.1 K with an assumed repulsion of μ* = 0.13, or even 0.10.", "The coupling makes the electrons 1 + λ = 1.02 times as heavy, and with that their heat capacity over the temperature is γ = 0.08 mJ/(mol K²) per formula unit. The bands alone give a plasma energy of E = 0.2 eV and a Fermi speed of v = 0.14 × 10⁶ m/s, in the mean over directions. With no isotropic transition, no gap, penetration depth or coherence length is given.", "With an eighth of the points on the mesh for the Fermi surface, λ comes out 191% higher. That is usually mostly the coarser mesh's own error, and no error bar. The density of states on the mesh for the Fermi surface is 333% above the converged one, so λ is probably about as much too high. The figure that is given for the states at the Fermi level is the converged one, and not the mesh's. The phonons' own mesh wasn't refined. The usual correction of the interpolated phonons, from a finer mesh of k-points, couldn't be had, so they are interpolated plainly, which can put λ a fifth or more off.", "The remaining notes are on the crystal's structure and ground state.", "The ground state's bands, in r²SCAN, touch or overlap only slightly, and that functional can close a real gap.", "Spin–orbit coupling takes the ground state's density of states at the Fermi level from 0.02 to 0.20 per eV per atom."], "on_the_method": {"known_error": "In our tests on 39 superconductors it gave 0.3 to 5.5 times the measured transition temperature, and typically 1.3 times, on 20 its λ was typically 1.5 times the value inferred from experiment, and a few metals that hardly superconduct, or don't, got transitions of up to 12 K. Those runs had passed the checks that this one failed."}}, "run_times": {"this_property": ["r²SCAN single point, 2 runs (12 atoms): 8 s (54 k-points) and 21 s (432 k-points) on 4 vCPUs (Intel Xeon).", "r²SCAN relaxation (12 atoms, 250 k-points, 2 steps): 7 s on 16 vCPUs (Intel Xeon).", "r²SCAN DFPT electron–phonon coupling with its ground state, Boltzmann resistivity and Eliashberg equations (12 atoms, 6×6×6 k-mesh, 2×2×2 q-mesh, 14×14×14 fine k- and q-mesh): 31 min on 60 vCPUs (Intel Xeon).", "Together these used 31 vCPU-hours."]}}